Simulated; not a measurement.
{"formula": "Sm2Mo2O7", "space_group": "I4_1/a", "property": "effective masses", "method": {"name": "r²SCAN+U without spin–orbit coupling or phonons, as the bare bands' conductivity masses, averaged over each edge's carriers at 300 K", "program": "Our DFT code and BoltzTraP2 26.3.1", "known_error": "We have no test on magnets, whose masses depend strongly on the functional and the U."}, "notes": ["A carrier's mass is the harmonic mean over directions.", "The distance to the next band is the least at one k-point, among the states within 0.1 eV of the edge.", "A density-of-states mass is that of one band with both spins which would hold as many carriers.", "Real 4f levels, which are left out, can lie within the gap, and then take the place of a band edge.", "The moments are held in their order, which a real crystal may have lost at 300 K. Another order, even of nearly the same energy, can halve or double a heavy mass.", "These masses can depend strongly on the U, and with the same U two codes differed by a quarter in one of our tests. Real carriers in such a crystal may hop as small polarons, which are left out.", "Coordinates of k are in the reciprocal axes of the conventional cell.", "The remaining notes are on the crystal's structure and ground state.", "Sm is calculated as trivalent, with its 4f electrons held in the core, so their moment and levels are left out. Its PAW file is pslibrary's, regenerated with an added f projector that was set by agreement with VASP.", "Sm's empty 4f level may really lie below the conduction band, and narrow the gap.", "The gap in r²SCAN+U may be too narrow, but a U on Mo or W can also open a gap in a crystal that is really a metal.", "r²SCAN+U can choose the wrong magnetic order, or give one to a crystal that really has none.", "With a U, an order of the d orbitals can distort a crystal far more than it really does."], "structure": {"origin_choice": 2, "cell": {"a": 7.381, "c": 10.414}, "sites": [["Sm", "8c", 0, 0, 0], ["Mo", "8d", 0, 0, 0.5], ["O", "4a", 0, 0.25, 0.125], ["O", "8e", 0, 0.25, 0.4164], ["O", "16f", 0.2081, 0.0383, 0.6322]], "relaxed_in": "r²SCAN+U (U = 2.7 eV on Mo)", "starting_structure": "a calculated one from the Materials Project"}, "values": {"electron_mass_mₑ": 1.7, "electron_masses_by_direction_mₑ": {"in the ab plane": 1.5, "along c": 2.4}, "electron_density_of_states_mass_mₑ": 1.1, "effective_density_of_conduction_states_at_300_K_per_cm3": 2.8e+19, "conduction_bottom_at": "Γ", "distance_to_the_next_conduction_band_of_its_spin_eV": 0.43, "distance_to_the_conduction_bottom_of_the_other_spin_eV": 1.31, "hole_mass_mₑ": 1.9, "hole_masses_by_direction_mₑ": {"in the ab plane": 1.4, "along c": 4.4}, "hole_density_of_states_mass_mₑ": 3.7, "effective_density_of_valence_states_at_300_K_per_cm3": 1.8e+20, "valence_top_at": "near k = (0.67, 0.25, 0.01)", "distance_to_the_next_valence_band_of_its_spin_eV": 0.04, "distance_to_the_valence_top_of_the_other_spin_eV": 2.06}, "ground_state": {"method": "r²SCAN+U", "program": "our DFT code", "energy_above_hull_meV_per_atom": 0, "magnetic_order_without_4f_moments": "ferromagnetic"}, "notes_on_the_results": {"notes": ["The remaining notes are on the crystal's structure and ground state.", "The crystal's relaxation began in space group Fd-3m with 22 atoms in the primitive cell, and didn't keep that symmetry.", "The gap depends on the magnetic order: on the k-points of the final runs in r²SCAN+U, an order with opposed spins at +13.8 meV per Mo has a gap about 0.3 eV wider than the given order's."]}, "run_times": {"this_property": ["Our DFT code, r²SCAN+U single point with band energies, 7 runs (22 atoms, 128 k-points, spin-polarised): from 14 s (bands at 1 k-point) to 74 s (bands at 320 k-points) on 16 vCPUs (AMD EPYC), summing to 4.8 min.", "BoltzTraP2, band interpolation and Boltzmann transport (22 atoms, 5 bands, 540 irreducible k-points): 19 s on 4 vCPUs (Intel Xeon).", "Together these used 77 vCPU-minutes."]}}